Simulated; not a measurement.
{"formula": "C6H20Br2N2O2", "space_group": "P-1", "property": "refractive index and optical absorption", "method": {"name": "r²SCAN+rVV10 by independent particles, moved to HSE06's gap, without excitons, local fields, phonons or spin–orbit coupling", "program": "dft", "known_error": "In our tests on three crystals of molecules or rare-gas atoms the refractive index was 6 to 9% too high, partly because their relaxed cells are denser than the measured ones."}, "notes": ["The onsets rest on HSE06's gap, which is too narrow in such crystals, and leave out excitons, which lower a real edge and so take back much of that error, or reverse it. In our two tests, that gap lay 0.3 and 0.4 eV above the measured edge of absorption.", "The remaining notes are on the crystal's structure and ground state.", "In a crystal of molecules, the gap in r²SCAN+rVV10 was typically 35 to 45% narrower than by G₀W₀ in our tests."], "caution": "Some of these results are doubtful; see the notes after them.", "structure": {"cell": {"a": 6.272, "b": 6.739, "c": 7.058, "alpha": 71.04, "beta": 87.65, "gamma": 86.34}, "sites": [["C", "2i", 0.116, 0.4745, 0.3285], ["C", "2i", 0.1334, 0.2678, 0.8967], ["C", "2i", 0.2105, 0.3996, 0.5348], ["H", "2i", 0.0307, 0.3511, 0.2996], ["H", "2i", 0.0029, 0.2265, 1.0069], ["H", "2i", 0.0449, 0.7812, 0.3239], ["H", "2i", 0.2224, 0.3937, 0.9152], ["H", "2i", 0.2426, 0.5238, 0.2149], ["H", "2i", 0.2263, 0.9203, 0.5033], ["H", "2i", 0.2401, 0.1311, 0.9063], ["H", "2i", 0.2994, 0.5208, 0.564], ["H", "2i", 0.3161, 0.2602, 0.5508], ["H", "2i", 0.3104, 1.0245, 0.2885], ["O", "2i", 0.1815, 0.9648, 0.3632], ["N", "2i", 0.0396, 0.3423, 0.6938], ["Br", "2i", 0.3867, 0.7922, 0.8042]], "relaxed_in": "r²SCAN+rVV10", "starting_structure": "a measured one from the Crystallography Open Database"}, "values": {"refractive_index_at_long_wavelengths": 1.64, "electronic_permittivity": 2.7, "refractive_index_at_589_nm": 1.66, "refractive_index_at_589_nm_by_polarisation": {"at 39° from b": 1.64, "at 19° from c": 1.67, "at 39° from a": 1.68}, "birefringence_at_long_wavelengths": 0.034, "birefringence_at_589_nm": 0.036, "abbe_number": 49, "onset_of_direct_absorption_at_1_per_μm_eV": 6.32, "onset_above_band_gap_eV": 0.03, "onset_of_direct_absorption_at_10_per_μm_eV": 6.66, "direct_absorption_at_589_nm_per_μm": 0, "efficiency_of_an_ideal_solar_cell_0.5_μm_thick_by_direct_absorption_percent": 0.0}, "ground_state": {"method": "r²SCAN+rVV10", "program": "dft", "energy_above_hull_meV_per_atom": 100, "magnetic_order": "none"}, "notes_on_the_results": {"notes": ["Every transition is moved up by 0.82 eV, which makes the least direct gap 6.30 eV, as in HSE06. That is also its band gap, to within 0.02 eV.", "The transition across r²SCAN+rVV10's least direct gap, at Γ, is allowed: its Kane energy 2|p|²/m is 1.44 eV, as a mean over polarisations.", "Some polarisation reaches 1 per μm at 6.30 eV, and at 6.57 eV all of them do, a spread of 0.27 eV. The first polarisation lies at 31° from b and the last at 25° from a, 85° apart.", "Up to 13 eV, the mean ε₂, smoothed by 0.1 eV, has peaks of 2.0 at 7.7 eV and 2.7 at 9.1 eV.", "Spin–orbit coupling, which is left out, narrows the band gap by 0.08 eV, and may move the onsets by as much.", "The remaining notes are on the crystal's structure and ground state.", "Its volume ends 7% smaller than in the measured structure from which it began. The calculation leaves out thermal and zero-point expansion."]}, "run_times": {"this_property": ["HSE06 single point with band energies (32 atoms, 3×3×3 k-mesh, bands at 7 k-points): 16 s on 16 vCPUs (AMD EPYC).", "r²SCAN+rVV10 single point with independent-particle optics (32 atoms, 72 k-points, 36-point k-mesh for the optics, 113 bands, k·p interpolation between the k-points): 23 s on 16 vCPUs (AMD EPYC).", "r²SCAN+rVV10 single point with independent-particle optics (32 atoms, 72 k-points, 1 k-point for the optics, 51 empty bands): 13 s on 16 vCPUs (AMD EPYC).", "Together these used 14 vCPU-minutes."]}}